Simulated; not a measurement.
{"property": "core-level binding energies and their shifts (XPS)", "surface": "hydroxylated monoclinic ZrO₂(001), with 7.5 bridging OH per nm²", "species": "What this step leaves on the surface.", "step": "First ligand exchange, on hydroxylated monoclinic ZrO₂(001), with 7.5 bridging OH per nm²: Hf(NMe₂)₄ binds at O–H and loses NMe₂ as HNMe₂", "equation": "O–H* + Hf(NMe₂)₄ → O–Hf(NMe₂)₃* + HNMe₂", "notation": "A star marks what is bound to the surface. NMe₂ is dimethylamido.", "molecules": ["Hf(NMe₂)₄, tetrakis(dimethylamido)hafnium (TDMAH)", "HNMe₂, dimethylamine"], "structure_from": "r²SCAN+rVV10 in our DFT code relaxed it, after a search with a learned potential. In that functional the step's energy is -2.83 eV, where a negative one is downhill. That doesn't show that the step occurs, and the product may have lower forms.", "series": ["Core levels after a step on several surfaces: Hf(NMe₂)₄ binds at X–H and loses NMe₂ as HNMe₂, changing the surface", "Core levels after a step on hydroxylated monoclinic ZrO₂(001), with 7.5 bridging OH per nm²: M(NMe₂)₄ binds at O–H and loses NMe₂ as HNMe₂, changing the central atom M", "Core levels after a step on hydroxylated monoclinic ZrO₂(001), with 7.5 bridging OH per nm²: HfL₄ binds at O–H and loses L as HL, changing the ligand L"], "slab": "The slab was cut from the bulk crystal, with 4 trilayers, of which the lowest is held. Water was split on it, at places that were sought with the learned potential PET-MAD and ranked in r²SCAN+rVV10. Its back has the same ending, which is held too. Here its cell has 72 O, 32 Zr, 33 H, Hf, 6 C and 3 N in all, on 1.07 nm², which makes 0.93 of the added species per nm².", "definition": "A binding energy is the energy that takes one electron out of that atom's core shell, with the other electrons relaxed and the nuclei held, as in the main line of an X-ray photoelectron spectrum (XPS). It counts from the clean face's vacuum level, with the substrate's own lines held where they are on the clean face, as spectra are aligned in practice. A measured spectrum counts from the sample's Fermi level, and so lies several eV lower, so it's the distances between the lines here, the substrate's included, that compare with one. A shift is this line less the other, so that a positive one is a higher binding energy. Its initial-state part is the change in the depth of the shell's Kohn–Sham level without a hole, and its final-state part is the rest, which is negative where the hole is better screened. Satellites, multiplets and vibrations are left out.", "method": "Plane-wave PAW DFT in VASP 6.6.1, in r²SCAN, HSE06 and PBEsol, all on that one structure, with a cutoff of 450 eV, real-space projectors, Gaussian smearing of 0.05 eV, the Γ point, and the Coulomb kernel cut off across the vacuum. The PAW files are O, Zr_sv, H, Hf_sv_GW, C and N_GW. Each energy is the difference of two self-consistent total energies, with and without the hole (ΔSCF). The hole is spherical and has no spin, and the rest of the core is frozen. The runs have no spin. The electron leaves the slab. Our own classical correction turns the thin slab, with a hole in every cell, into a thick solid with one hole. It treats the hole as a charge in a layered dielectric (after Komsa and Pasquarello, Phys. Rev. Lett. 110, 095505, 2013), whose permittivity is the slab's own answer to a field in r²SCAN. With a hole the bands' fillings are held, with few or no empty bands, so VASP's warnings of too few bands and of their order are expected. The energy is minimised until a step gains under 3 meV, or for at most 16 steps (twice, if those still gain over 30), in PBEsol from the ground state's orbitals, and then in each other functional from the last one's. That aims at the state which grows out of the ground state, though where the hole pulls an empty level down, electrons can drift into it. Charges are Bader's, from critic2, and count the hole's own. They're only a rough guide to a shift, since a hole makes its atom's basin swell, and the border between two atoms of one element moves easily. So a species' gain of Bader electrons overstates what the hole draws from the slab, most of all where its atom is bonded to the surface. A bond here is a distance within about 0.4 Å of the sum of two covalent radii.", "scale": "The calculation gives only differences, so each functional is made to match one measured line of each element, which no shift depends on: Hf 4f7/2 at 14.2 eV from the Fermi level in hafnium (as given by the X-Ray Data Booklet), with HSE06 made to match r²SCAN on HfCl4 gas instead; N 1s at 405.52 eV in NH3 gas (as given by Jana and Herbert, 2023); C 1s at 290.84 eV in CH4 gas (as given by Wang and Chong, 2025); O 1s at 539.9 eV in H2O gas (as given by Ozaki et al., 2016); Zr 3d5/2 at 178.8 eV from the Fermi level in zirconium (as given by the X-Ray Data Booklet), with HSE06 made to match r²SCAN on ZrCl4 gas instead. ", "known_errors": "Our lab check was on OH, water and small molecules on oxides, half of them on TiO₂. r²SCAN missed 14 measured shifts between two lines of one element in one sample by 0.30 eV on average, or 11% of their mean size (HSE06 by 0.31 eV and PBEsol by 0.29 eV), and by 1.1 at most, and had the right sign in 14 of the 14 of 0.2 eV or more. It missed 4 distances between lines of unlike elements by 0.34 eV on average, or 0.16% (HSE06 by 0.26 eV and PBEsol by 0.53 eV), and by 0.5 at most. That met our own marks. It had no case like this one, with such a species on this sort of substrate, so these values' errors may be larger. A transition metal's own line in a compound is less sure: r²SCAN missed 6 measured shifts of Ti, Cr, Fe and Co between gases by 0.45 eV on average, or 18% (HSE06 by 0.30 eV). The scale of Hf and Zr is set in a metallic crystal, and carries over to other materials less well. On such scales r²SCAN's binding energies of gases were off from measurements by -0.1 to +0.1 eV for Sn, -1.2 to -0.3 eV for Ti, -1.1 to -0.3 eV for Cr, +0.3 to +0.4 eV for Fe and +0.2 to +0.9 eV for Co (at most 0.3%), and no other element was tested. A distance between such a line and another element's has that error too, and shifts between like compounds should be surer. On the molecules by which we chose the PAW files, r²SCAN's shifts differed on average from those of all-electron PySCF, whose whole core relaxes, by 0.04 eV for Hf (2%; 3 molecules; 0.25 eV in the final-state part alone), 0.04 eV for N (1%; 8 molecules; 0.02 eV in the final-state part alone), 0.05 eV for C (1%; 10 molecules; 0.03 eV in the final-state part alone), 0.03 eV for O (2%; 8 molecules; 0.05 eV in the final-state part alone) and 0.05 eV for Zr (2%; 4 molecules; 0.05 eV in the final-state part alone). In tests on a few insulators and semiconductors, a line moved by 0.03 eV on average and 0.16 at most with the holes twice as far apart, at the same coverage (21 holes, in PBEsol); by 0.03 eV on average and 0.10 at most with a thicker slab (9 holes, in PBEsol); by 0.01 eV on average and 0.08 at most with a finer k-mesh (15 holes, in PBEsol); by 0.03 eV on average and 0.13 at most with a cutoff of 600 eV and exact projectors (9 holes, in r²SCAN). Between our thin slabs of one compound, the distance of the substrate's own lines from each other varies by up to about 0.4 eV (0.7 in SrTiO₃). No shift of a surface species from a free molecule was checked against measurements, and such a one also has the error of the face's vacuum level. The lines are for this coverage, and include the field of the species in the other cells. In three PBEsol tests outside metals, a quarter of the coverage moved a line by 0.14 to 0.37 eV, or 14 to 27% of the species' change to the vacuum level. A line also depends on its structure: bonds 0.02 Å shorter moved one molecule's Hf 4f by 0.22 eV.", "substrate": {"about": "Its own lines are of a hole on one atom near the clean slab's middle, which is only 5 Å under its outermost atoms, moved by their initial-state shifts to the mean of that element's atoms there.", "binding_energy_eV": {"Zr 3d5/2": {"r²SCAN": 186.62, "HSE06": 186.68, "PBEsol": 186.25}, "O 1s": {"r²SCAN": 535.02, "HSE06": 535.05, "PBEsol": 535.13}}, "standard_deviation_of_those_atoms'_levels_in_r²SCAN_eV": {"Zr": 0.03, "O": 0.14}, "electronic_permittivity_in_the_slab's_middle_in_r²SCAN": 4.6, "change_of_the_vacuum_level_from_the_clean_face's_in_r²SCAN_eV": -0.36}, "lines": [{"line": "Hf 4f7/2", "atom": "Hf1", "which_is": "Hf in C6H18HfN3, bonded to 3 N, and to 3 O of the surface", "atoms_like_it_with_itself": 1, "bond_lengths_ang": {"N": [2.06, 2.08, 2.18], "surface O": [2.14, 2.2, 2.24]}, "height_over_the_clean_face's_outermost_heavy_atom_ang": 1.1, "binding_energy_eV": {"r²SCAN": 20.42, "HSE06": 20.41, "PBEsol": 20.08}, "shifts": [{"from": "free Hf(NMe2)4's Hf bonded to 4 N", "eV": {"r²SCAN": 0.22, "HSE06": 0.22, "PBEsol": 0.16}, "initial-state_part_in_r²SCAN_eV": 1.12, "final-state_part_in_r²SCAN_eV": -0.9}], "in_r²SCAN": {"bader_charge_without_and_with_the_hole_e": [2.5, 2.56], "species'_gain_of_bader_electrons_with_the_hole": 0.31, "correction_for_the_hole's_images_already_included_eV": 3.46}}, {"line": "N 1s", "atom": "N2", "which_is": "N in C6H18HfN3, bonded to 2 C and Hf, and to Zr of the surface", "atoms_like_it_with_itself": 1, "bond_lengths_ang": {"C": [1.47, 1.47], "Hf": [2.18], "surface Zr": [2.52]}, "height_over_the_clean_face's_outermost_heavy_atom_ang": 1.3, "binding_energy_eV": {"r²SCAN": 402.82, "HSE06": 402.92, "PBEsol": 402.96}, "shifts": [{"from": "free Hf(NMe2)4's N bonded to 2 C and Hf", "eV": {"r²SCAN": -0.14, "HSE06": -0.08, "PBEsol": -0.17}, "initial-state_part_in_r²SCAN_eV": 0.92, "final-state_part_in_r²SCAN_eV": -1.06}], "in_r²SCAN": {"bader_charge_without_and_with_the_hole_e": [-1.29, -1.21], "species'_gain_of_bader_electrons_with_the_hole": 0.21, "correction_for_the_hole's_images_already_included_eV": 3.41}}, {"line": "C 1s", "atom": "C3", "which_is": "C in C6H18HfN3, bonded to 3 H and N", "atoms_like_it_with_itself": 6, "bond_lengths_ang": {"H": [1.09, 1.1, 1.1], "N": [1.45]}, "height_over_the_clean_face's_outermost_heavy_atom_ang": 3.9, "binding_energy_eV": {"r²SCAN": 290.32, "HSE06": 290.35, "PBEsol": 290.29}, "shifts": [{"from": "free Hf(NMe2)4's C bonded to 3 H and N (the mean of 8 such atoms, at 290.92 eV in r²SCAN, which lie from 290.85 to 290.98)", "eV": {"r²SCAN": -0.59, "HSE06": -0.59, "PBEsol": -0.6}, "initial-state_part_in_r²SCAN_eV": 0.35, "final-state_part_in_r²SCAN_eV": -0.94}], "in_r²SCAN": {"bader_charge_without_and_with_the_hole_e": [0.46, -0.74], "species'_gain_of_bader_electrons_with_the_hole": 0.16, "range_of_the_like_atoms'_initial-state_shifts_from_this_one_eV": [-0.2, 0.31], "correction_for_the_hole's_images_already_included_eV": 3.78}}, {"line": "N 1s", "atom": "N4", "which_is": "N in C6H18HfN3, bonded to 2 C and Hf", "atoms_like_it_with_itself": 2, "bond_lengths_ang": {"C": [1.44, 1.45], "Hf": [2.08]}, "height_over_the_clean_face's_outermost_heavy_atom_ang": 2.6, "binding_energy_eV": {"r²SCAN": 402.28, "HSE06": 402.33, "PBEsol": 402.45}, "shifts": [{"from": "free Hf(NMe2)4's N bonded to 2 C and Hf", "eV": {"r²SCAN": -0.68, "HSE06": -0.67, "PBEsol": -0.68}, "initial-state_part_in_r²SCAN_eV": 0.23, "final-state_part_in_r²SCAN_eV": -0.91}], "in_r²SCAN": {"bader_charge_without_and_with_the_hole_e": [-1.3, -1.2], "species'_gain_of_bader_electrons_with_the_hole": 0.17, "range_of_the_like_atoms'_initial-state_shifts_from_this_one_eV": [0.0, 0.05], "correction_for_the_hole's_images_already_included_eV": 3.59}}, {"line": "O 1s", "atom": "O5", "which_is": "surface O bonded to H and 2 Zr, and to Hf of the species", "atoms_like_it_with_itself": 1, "bond_lengths_ang": {"H": [0.96], "Zr": [2.18, 2.39], "species Hf": [2.2]}, "height_over_the_clean_face's_outermost_heavy_atom_ang": 0.0, "binding_energy_eV": {"r²SCAN": 536.92, "HSE06": 536.97, "PBEsol": 536.9}, "shifts": [{"from": "the substrate's own line", "eV": {"r²SCAN": 1.9, "HSE06": 1.92, "PBEsol": 1.77}, "initial-state_part_in_r²SCAN_eV": 0.87, "final-state_part_in_r²SCAN_eV": 1.03}], "in_r²SCAN": {"bader_charge_without_and_with_the_hole_e": [-1.34, -0.85], "correction_for_the_hole's_images_already_included_eV": 3.24}}, {"line": "Zr 3d5/2", "atom": "Zr6", "which_is": "surface Zr bonded to 6 O, and to N of the species", "atoms_like_it_with_itself": 1, "bond_lengths_ang": {"O": [2.03, 2.08, 2.15, 2.17, 2.17, 2.37], "species N": [2.52]}, "height_over_the_clean_face's_outermost_heavy_atom_ang": -1.0, "binding_energy_eV": {"r²SCAN": 186.47, "HSE06": 186.54, "PBEsol": 186.09}, "shifts": [{"from": "the substrate's own line", "eV": {"r²SCAN": -0.15, "HSE06": -0.13, "PBEsol": -0.15}, "initial-state_part_in_r²SCAN_eV": -0.16, "final-state_part_in_r²SCAN_eV": 0.01}], "in_r²SCAN": {"bader_charge_without_and_with_the_hole_e": [2.64, 2.66], "correction_for_the_hole's_images_already_included_eV": 3.17}}, {"line": "O 1s", "atom": "O7", "which_is": "surface O bonded to 2 Zr, and to Hf of the species", "atoms_like_it_with_itself": 2, "bond_lengths_ang": {"Zr": [2.05, 2.17], "species Hf": [2.14]}, "height_over_the_clean_face's_outermost_heavy_atom_ang": -0.7, "binding_energy_eV": {"r²SCAN": 534.64, "HSE06": 534.65, "PBEsol": 534.75}, "shifts": [{"from": "the substrate's own line", "eV": {"r²SCAN": -0.38, "HSE06": -0.4, "PBEsol": -0.39}, "initial-state_part_in_r²SCAN_eV": -0.47, "final-state_part_in_r²SCAN_eV": 0.09}], "in_r²SCAN": {"bader_charge_without_and_with_the_hole_e": [-1.32, -0.81], "range_of_the_like_atoms'_initial-state_shifts_from_this_one_eV": [0.0, 0.33], "correction_for_the_hole's_images_already_included_eV": 3.21}}], "agreement_of_the_functionals": {"shifts_whose_sign_they_agree_on": 6, "shifts_whose_sign_they_disagree_on": 0, "other_shifts_within_0.1_eV_of_zero_in_one_or_more": 1, "their_mean_span": "0.05 eV, or 9% of the shifts' mean size"}, "clean_face's_top_atoms'_binding_energies_in_r²SCAN_eV": ["O bonded to H and 2 Zr, 0.0 Å deep: 536.23", "Zr bonded to 6 O, 1.2 Å deep: 186.58", "Zr bonded to 7 O, 1.5 Å deep: 186.75", "O bonded to 2 Zr, 0.3 Å deep: 534.55", "O bonded to 3 Zr, 1.8 Å deep: 534.93", "O bonded to 4 Zr, 2.6 Å deep: 535.42", "O bonded to H and 2 Zr, 0.7 Å deep: 536.41"], "structure": {"about": "In Å, with z along the outward normal. The atoms with lines are numbered, and the rest of the species and the slab's nearest atoms follow.", "cell_ang": [[10.255, 0.0, 0.0], [0.0, 10.464, 0.0], [0.0, 0.0, 26.0]], "atoms": ["Hf1 0.00 0.00 0.00", "N2 -1.94 0.97 0.20", "C3 0.73 0.86 2.81", "N4 1.19 0.91 1.44", "O5 1.61 -1.04 -1.08", "Zr6 -2.69 0.50 -2.16", "O7 -0.88 -0.64 -1.85", "C -1.35 -2.76 0.69", "N -0.32 -1.78 0.99", "C 0.68 -2.38 1.86", "H -0.91 -3.70 0.33", "H -1.93 -3.01 1.59", "H -2.05 -2.39 -0.06", "H 0.24 -2.70 2.81", "H 1.48 -1.66 2.08", "H 1.13 -3.27 1.38", "C -2.85 0.38 1.20", "C -1.78 2.37 0.58", "H -2.82 -0.70 1.18", "H -3.88 0.74 1.03", "H -2.55 0.69 2.21", "H -1.26 2.96 -0.18", "H -2.77 2.83 0.78", "H -1.22 2.48 1.52", "C 2.41 1.66 1.35", "H -0.18 0.25 2.90", "H 1.48 0.41 3.48", "H 0.51 1.86 3.21", "H 2.81 1.66 0.33", "H 2.28 2.72 1.65", "H 3.20 1.25 2.00", "H 2.10 -1.77 -0.69", "H -3.05 3.52 -0.74", "H -4.04 -1.04 -0.28", "O -4.28 1.54 -1.45", "Zr 0.21 -2.17 -2.64", "O -1.50 2.07 -2.84", "O -3.65 -1.14 -1.15", "O -3.31 -0.96 -3.64", "Zr 2.39 0.49 -2.43", "O 0.95 1.47 -1.39", "H 2.05 3.53 -0.65", "H -0.32 5.30 -1.35", "O -3.79 1.59 -3.97", "O -0.93 4.71 -1.83", "O -3.63 4.14 -1.18", "O 1.77 -0.98 -3.71", "O 1.05 -3.61 -1.44", "O 4.19 -0.48 -1.85", "H 4.83 0.22 -1.58", "O -0.54 -1.44 -4.58", "O -4.20 -3.71 -1.47", "Zr 0.26 3.05 -2.63", "O -1.49 -3.25 -2.95", "O 1.49 4.12 -1.17"]}, "run_times": ["the ground state of a slab in VASP, in PBEsol and then r²SCAN and then HSE06, with its answer to a field (147 atoms): 2,470 s on 16 vCPUs (Intel Xeon).", "a core hole of a slab in VASP, in PBEsol and then r²SCAN and then HSE06, 7 runs (147 atoms): 1,184 to 2,136 s each on 16 vCPUs (AMD EPYC, Intel Xeon)."]}